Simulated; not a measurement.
{"formula": "RbGe3TaO9", "space_group": "P-6c2", "property": "phonon spectrum", "method": {"name": "harmonic phonons by finite displacements in r²SCAN", "program": "The DFT code for the forces and phonopy 4.13 for the interpolation, with our own scripts for the force constants and sums", "known_error": "In our tests of r²SCAN on insulators without moments, the highest optical frequency at Γ, without any longitudinal shift, was typically 1.3% from the measured one (91 crystals) and the entropy at 298 K 1.2% (62), with nine in ten within about 6 and 4%, but one soft polar mode was 30% too low."}, "notes": ["The force constants are from frozen waves at 4 distinct wavevectors, on a superlattice that is at least 14 Å across.", "The LO–TO splitting is from Born charges and ε∞ found by perturbation theory with r²SCAN.", "The sums over the modes are given whether or not the crystal survives to each temperature, and leave out anharmonicity and thermal expansion.", "An instability between the calculated wavevectors could be missed, as could a weak one to a uniform strain.", "The Debye temperature is that of a Debye spectrum with the same mean frequency, and can lie far from the usual one, which rests on the sound waves.", "The dispersion's lines are in the reciprocal axes of the conventional cell, and run from Γ up to the wave that doubles the primitive cell. A point with * is interpolated, which is least sure for the lowest branches, and can make a real mode imaginary. At ζ = 0 the longitudinal modes have their shift for that direction.", "The values leave out spin–orbit coupling.", "The remaining notes are on the crystal's structure and ground state.", "In a wide-gap oxide of Ti, V, Nb, Ta, Mo or W, the gap in r²SCAN is typically 0 to 15% below the measured edge of absorption, by our tests."], "caution": "Some of these results are doubtful; see the notes after them.", "structure": {"cell": {"a": 7.071, "c": 10.194}, "sites": [["Rb", "2a", 0, 0, 0], ["Ge", "6k", 0.4539, 0.0441, 0.25], ["Ta", "2c", "1/3", "2/3", 0], ["O", "6k", 0.4031, 0.2641, 0.25], ["O", "12l", 0.1059, 0.4355, 0.1104]], "relaxed_in": "r²SCAN", "starting_structure": "a measured one from the Crystallography Open Database"}, "values": {"has_imaginary_modes": null, "highest_frequency_cm-1": 991, "optical_frequencies_at_gamma_cm-1": [51, 52, 67, 67, 70, 70, 83, 83, 104, 104, 111, 115, 115, 122, 122, 123, 133, 153, 153, 154, 163, 163, 179, 179, 194, 201, 201, 214, 219, 219, 227, 256, 258, 264, 264, 268, 268, 286, 315, 315, 321, 331, 331, 386, 389, 389, 393, 413, 413, 422, 422, 430, 431, 431, 450, 461, 488, 511, 511, 542, 542, 545, 545, 734, 775, 775, 783, 783, 800, 800, 801, 801, 828, 829, 896, 916, 916, 918, 918, 976, 991], "frequencies_at_zone_boundary_cm-1": {"M": [7, 25, 49, 50, 51, 57, 65, 68, 75, 75, 76, 92, 96, 106, 118, 120, 124, 128, 132, 133, 149, 153, 161, 161, 162, 172, 178, 183, 188, 199, 202, 210, 215, 249, 249, 262, 269, 269, 279, 287, 300, 311, 326, 335, 347, 352, 361, 361, 397, 412, 415, 421, 426, 432, 436, 436, 447, 449, 462, 467, 513, 514, 536, 540, 547, 570, 734, 760, 774, 774, 784, 797, 800, 801, 828, 828, 895, 897, 918, 921, 925, 930, 972, 983], "L": [41, 41, 53, 53, 68, 68, 76, 76, 83, 83, 89, 89, 101, 101, 107, 107, 120, 120, 135, 135, 147, 147, 157, 157, 173, 173, 178, 178, 186, 186, 219, 219, 250, 250, 256, 256, 261, 261, 275, 275, 306, 306, 331, 331, 351, 351, 361, 361, 404, 404, 416, 416, 426, 426, 438, 438, 453, 453, 463, 463, 514, 514, 537, 537, 558, 558, 751, 751, 779, 779, 786, 786, 800, 800, 828, 828, 898, 898, 920, 920, 927, 927, 978, 978], "A": [49, 49, 49, 49, 53, 53, 78, 78, 78, 78, 91, 91, 110, 110, 110, 110, 124, 124, 142, 142, 142, 142, 165, 165, 166, 166, 166, 166, 212, 212, 212, 212, 243, 243, 264, 264, 264, 264, 272, 272, 317, 317, 323, 323, 323, 323, 390, 390, 399, 399, 399, 399, 429, 429, 429, 429, 436, 436, 478, 478, 511, 511, 543, 543, 543, 543, 779, 779, 779, 779, 801, 801, 801, 801, 828, 828, 905, 905, 917, 917, 917, 917, 984, 984]}, "dispersion_cm-1": {"(ζ, 0, 0)": {"ζ = 0": [0, 0, 0, 51, 52, 67, 67, 70, 70, 83, 87, 104, 104, 111, 115, 117, 122, 122, 123, 133, 153, 154, 155, 163, 163, 179, 179, 194, 201, 208, 214, 219, 220, 227, 256, 258, 264, 264, 268, 275, 286, 315, 321, 331, 331, 357, 386, 389, 392, 393, 413, 422, 422, 430, 430, 431, 431, 450, 461, 488, 511, 511, 542, 542, 545, 571, 733, 775, 775, 783, 800, 800, 800, 801, 828, 829, 891, 896, 916, 916, 918, 928, 976, 991], "ζ = 1/4*": [27, 38, 38, 55, 57, 62, 64, 67, 71, 80, 82, 84, 97, 107, 116, 116, 124, 126, 127, 141, 147, 153, 159, 161, 162, 175, 182, 183, 192, 207, 207, 212, 214, 250, 253, 256, 266, 266, 281, 287, 294, 296, 319, 333, 344, 356, 372, 374, 396, 406, 415, 421, 424, 429, 432, 434, 443, 448, 456, 482, 512, 512, 541, 541, 545, 570, 734, 774, 775, 777, 784, 798, 800, 801, 828, 829, 892, 898, 917, 919, 922, 930, 974, 987], "ζ = 1/2": [7, 25, 49, 50, 51, 57, 65, 68, 75, 75, 76, 92, 96, 106, 118, 120, 124, 128, 132, 133, 149, 153, 161, 161, 162, 172, 178, 183, 188, 199, 202, 210, 215, 249, 249, 262, 269, 269, 279, 287, 300, 311, 326, 335, 347, 352, 361, 361, 397, 412, 415, 421, 426, 432, 436, 436, 447, 449, 462, 467, 513, 514, 536, 540, 547, 570, 734, 760, 774, 774, 784, 797, 800, 801, 828, 828, 895, 897, 918, 921, 925, 930, 972, 983]}, "(ζ, ζ, 0)": {"ζ = 0": [0, 0, 0, 51, 52, 67, 67, 70, 70, 83, 87, 104, 104, 111, 115, 117, 122, 122, 123, 133, 153, 154, 155, 163, 163, 179, 179, 194, 201, 208, 214, 219, 220, 227, 256, 258, 264, 264, 268, 275, 286, 315, 321, 331, 331, 357, 386, 389, 392, 393, 413, 422, 422, 430, 430, 431, 431, 450, 461, 488, 511, 511, 542, 542, 545, 571, 733, 775, 775, 783, 800, 800, 800, 801, 828, 829, 891, 896, 916, 916, 918, 928, 976, 991], "ζ = 1/3*": [5, 41, 50, 53, 55, 58, 63, 70, 72, 72, 81, 91, 96, 105, 106, 123, 124, 132, 133, 140, 146, 152, 153, 155, 168, 170, 184, 184, 185, 200, 200, 201, 220, 247, 248, 266, 267, 271, 278, 291, 304, 319, 331, 333, 346, 348, 354, 358, 393, 414, 418, 419, 424, 432, 437, 446, 448, 451, 456, 463, 514, 516, 532, 539, 549, 570, 734, 758, 774, 775, 788, 796, 799, 802, 826, 829, 887, 906, 911, 921, 924, 933, 972, 983], "ζ = 1/2": [7, 25, 49, 50, 51, 57, 65, 68, 75, 75, 76, 92, 96, 106, 118, 120, 124, 128, 132, 133, 149, 153, 161, 161, 162, 172, 178, 183, 188, 199, 202, 210, 215, 249, 249, 262, 269, 269, 279, 287, 300, 311, 326, 335, 347, 352, 361, 361, 397, 412, 415, 421, 426, 432, 436, 436, 447, 449, 462, 467, 513, 514, 536, 540, 547, 570, 734, 760, 774, 774, 784, 797, 800, 801, 828, 828, 895, 897, 918, 921, 925, 930, 972, 983]}, "(0, 0, ζ)": {"ζ = 0": [0, 0, 0, 52, 54, 67, 67, 70, 70, 83, 83, 104, 104, 111, 115, 115, 122, 122, 123, 133, 153, 153, 154, 163, 163, 179, 179, 194, 201, 201, 219, 219, 227, 256, 258, 264, 264, 268, 268, 277, 312, 315, 315, 321, 331, 331, 386, 389, 389, 393, 413, 413, 422, 422, 430, 431, 431, 450, 461, 488, 511, 511, 542, 542, 545, 545, 775, 775, 783, 783, 800, 800, 801, 801, 828, 829, 896, 916, 916, 916, 918, 918, 976, 991], "ζ = 1/4*": [24, 24, 45, 53, 57, 65, 65, 75, 75, 84, 84, 97, 97, 116, 116, 117, 117, 129, 130, 130, 150, 150, 155, 162, 162, 174, 174, 183, 205, 205, 217, 217, 232, 254, 263, 263, 263, 268, 268, 276, 314, 317, 317, 320, 328, 328, 387, 392, 392, 392, 408, 408, 425, 425, 431, 431, 431, 443, 468, 486, 511, 511, 542, 542, 545, 545, 776, 776, 781, 781, 801, 801, 801, 801, 828, 829, 899, 912, 916, 916, 918, 918, 979, 989], "ζ = 1/2": [49, 49, 49, 49, 53, 53, 78, 78, 78, 78, 91, 91, 110, 110, 110, 110, 124, 124, 142, 142, 142, 142, 165, 165, 166, 166, 166, 166, 212, 212, 212, 212, 243, 243, 264, 264, 264, 264, 272, 272, 317, 317, 323, 323, 323, 323, 390, 390, 399, 399, 399, 399, 429, 429, 429, 429, 436, 436, 478, 478, 511, 511, 543, 543, 543, 543, 779, 779, 779, 779, 801, 801, 801, 801, 828, 828, 905, 905, 917, 917, 917, 917, 984, 984]}}, "density_of_states": {"bin_width_cm-1": 50, "percent_of_modes": [3, 12, 10, 10, 5, 9, 5, 5, 10, 3, 6, 2, 0, 0, 1, 7, 4, 2, 5, 2]}, "mean_frequency_cm-1": 385, "mean_frequency_by_element_cm-1": {"Rb": 68, "Ge": 304, "Ta": 179, "O": 470}, "debye_temperature_of_the_mean_frequency_K": 739, "widest_gap_cm-1": 162, "branch_groups": [{"branches": 60, "range_cm-1": [0, 488], "kinetic_energy_percent": {"O": 56, "Ge": 25}}, {"branches": 2, "range_cm-1": [511, 516], "kinetic_energy_percent": {"O": 88, "Ge": 11}}, {"branches": 4, "range_cm-1": [532, 571], "kinetic_energy_percent": {"O": 62, "Ge": 38}}, {"branches": 8, "range_cm-1": [733, 802], "kinetic_energy_percent": {"O": 88, "Ge": 12}}, {"branches": 2, "range_cm-1": [826, 829], "kinetic_energy_percent": {"O": 90}}, {"branches": 6, "range_cm-1": [887, 933], "kinetic_energy_percent": {"O": 94}}, {"branches": 2, "range_cm-1": [972, 991], "kinetic_energy_percent": {"O": 93}}], "zero_point_energy_meV_per_atom": 71.6, "vibrational_free_energy_meV_per_atom": {"50 K": 71, "100 K": 69, "200 K": 57, "298 K": 38, "600 K": -55, "1000 K": -233}, "vibrational_entropy_J_per_K_mol_atoms": {"50 K": 2.6, "100 K": 7.1, "200 K": 15.3, "298 K": 22.0, "600 K": 36.5, "1000 K": 48.4}, "isochoric_heat_capacity_J_per_K_mol_atoms": {"50 K": 4.4, "100 K": 8.9, "200 K": 14.9, "298 K": 18.3, "600 K": 22.6, "1000 K": 24.0}, "isochoric_specific_heat_at_298_K_J_per_g_K": 0.408, "mean_on_site_force_constant_N_per_m": {"Rb": 27, "Ge": 600, "Ta": 532, "O": 285}, "rms_displacement_along_one_axis_at_298_K_Å": null, "rms_displacement_along_one_axis_at_0_K_Å": null, "rms_displacement_by_axis_at_298_K_Å": null}, "measured": ["Measured: highest zone-centre phonon 983 cm⁻¹ (powder, Raman)."], "ground_state": {"method": "r²SCAN", "program": "dft", "energy_above_hull_meV_per_atom": 7, "magnetic_order": "none"}, "notes_on_the_results": {"notes": ["The mode of 7 cm⁻¹ at M is within the calculation's noise of zero, and so might be imaginary.", "The optical frequencies at Γ are without the shift of the longitudinal modes, which takes none above the highest.", "The zone's boundary is listed only where a wave doubles the cell. The softest mode there has 44% of its kinetic energy on O and 43% on Rb.", "A mode at Γ or on the zone's boundary is too soft, beside the calculation's noise, to be sure of its frequency or that it's real, so the displacements are unsettled and may be far off, and the sums at 50 to 200 K are less sure than the rest."]}, "run_times": {"this_property": ["r²SCAN single point (28 atoms, 48 k-points): 38 s on 4 vCPUs (AMD EPYC).", "r²SCAN single point, 72 runs: from 9 s (28 atoms, 48 k-points) to 96 s (56 atoms, 24 k-points) on 16 vCPUs, summing to 32 min.", "r²SCAN DFPT permittivity and Born charges with their ground state (28 atoms, 48 k-points, further k-points of its own for the field's response): 23 s on 16 vCPUs (AMD EPYC).", "phonopy, phonon spectrum and thermal properties from given force constants (28 atoms): 6 s on 4 vCPUs (AMD EPYC).", "phonopy, phonon density of states from given force constants (28 atoms): 3 s on 4 vCPUs (AMD EPYC).", "phonopy, phonon dispersion from given force constants (28 atoms): 2 s on 4 vCPUs (AMD EPYC).", "Together these used 8.6 vCPU-hours."]}}